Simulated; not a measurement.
{"formula": "TiS2", "space_group": "Fd-3m", "property": "Seebeck coefficient against doping and temperature", "of": {"carriers": "electrons"}, "method": {"name": "Boltzmann equation at a constant relaxation time, on r²SCAN's bands with spin–orbit coupling", "program": "The DFT code and BoltzTraP2 26.3.1", "known_error": "In our tests on six undoped semimetals at 300 K, it had the wrong sign in four, and missed the measured coefficients by 9 to 177 μV/K. In later tests with the DFT code on ScAs and WSi₂, whose bands overlap by over 1 eV, it had the right signs, and missed their small coefficients by up to 7 μV/K. In our tests on 18 doped crystals with gaps under 1 eV in r²SCAN, it missed 76 measured coefficients by 24 μV/K in the median, and nine in ten by under 100."}, "notes": ["BoltzTraP2 interpolated the bands from 65 k-points that symmetry leaves distinct, and misses further points near the edges by about 3 meV.", "Each mass is that of one parabolic band with as many electrons and the same conductivity or Seebeck coefficient. Those are of the electrons alone, and count the undoped crystal's own among them.", "While one sign of carrier conducts, the coefficient depends on how the relaxation time changes with energy, and not on its length. The second set of values has scattering in proportion to the density of states, which in doped crystals missed measurements by more, nearly always falling short, and sometimes had the wrong sign.", "Doping only moves the Fermi level in the static crystal's bands, which is crude at 10²¹ per cm³. Phonon drag and polarons are left out, and whether the crystal can be so doped or so heated isn't calculated.", "The remaining notes are on the crystal's structure and ground state.", "A real form can lie above another if it is made at high pressure or temperature. DFT can also misrank two forms, as r²SCAN puts rutile above anatase, and hcp Co above bcc."], "caution": "Some of these results are doubtful; see the notes after them.", "structure": {"origin_choice": 2, "cell": {"a": 9.813}, "sites": [["Ti", "16c", 0, 0, 0], ["S", "32e", 0.2473, 0.2473, 0.2473]], "relaxed_in": "r²SCAN", "starting_structure": "a calculated one from the Materials Project"}, "values": {"net_doping_per_cm3": [1e+18, 1e+19, 1e+20, 1e+21], "seebeck_coefficient_microvolt_per_K": {"300 K": [-19, -55, -80, -34], "600 K": [-3, -15, -94, -68], "900 K": [11, 5, -50, -98]}, "seebeck_coefficient_with_scattering_by_density_of_states_microvolt_per_K": {"300 K": [-29, -47, -35, 3], "600 K": [-36, -38, -49, 0], "900 K": [-31, -32, -39, -9]}, "conductivity_over_relaxation_time_1e18_per_ohm_m_s": {"300 K": [2.0, 2.2, 5.7, 31], "600 K": [4.9, 5.0, 6.5, 30], "900 K": [8.9, 8.9, 9.5, 29]}, "undoped_seebeck_coefficient_microvolt_per_K": {"300 K": -15, "600 K": -2, "900 K": 11}, "undoped_seebeck_coefficient_with_scattering_by_density_of_states_microvolt_per_K": {"300 K": -27, "600 K": -35, "900 K": -30}, "undoped_conductivity_over_relaxation_time_1e18_per_ohm_m_s": {"300 K": 2.0, "600 K": 4.9, "900 K": 8.9}, "undoped_carriers_of_each_sign_per_cm3": {"300 K": 1.3e+19, "600 K": 5e+19, "900 K": 1.2e+20}, "fermi_level_above_the_conduction_band_bottom_eV": {"300 K": [0.0, 0.01, 0.08, 0.33], "600 K": [0.01, 0.01, 0.07, 0.31], "900 K": [0.02, 0.02, 0.06, 0.28]}, "conductivity_mass_in_electron_masses": {"300 K": [0.33, 0.34, 0.5, 0.9], "600 K": [0.51, 0.52, 0.57, 0.93], "900 K": [0.67, 0.67, 0.7, 0.99]}, "seebeck_mass_in_electron_masses": {"300 K": [0.59, 0.59, 0.64, 1.1], "600 K": [0.7, 0.7, 0.75, 1.2], "900 K": [0.86, 0.86, 0.89, 1.2]}, "highest_power_factor_over_relaxation_time_1e10_W_per_m_K2_s": {"300 K": 4.1, "600 K": 14, "900 K": 28}, "doping_at_that_power_factor_per_cm3": {"300 K": 2e+20, "600 K": 1e+21, "900 K": 1e+21}, "seebeck_coefficient_at_that_power_factor_microvolt_per_K": {"300 K": -65, "600 K": -68, "900 K": -98}, "with_a_coefficient_of_at_least_100_microvolt_per_K": {"highest_power_factor_over_relaxation_time_1e10_W_per_m_K2_s": {"600 K": 12, "900 K": 27}, "doping_at_that_power_factor_per_cm3": {"600 K": 3e+20, "900 K": 9e+20}, "seebeck_coefficient_at_that_power_factor_microvolt_per_K": {"600 K": -101, "900 K": -100}}, "gap_of_these_bands_eV": 0.02}, "ground_state": {"method": "r²SCAN", "program": "dft", "energy_above_hull_meV_per_atom": 17, "magnetic_order": "none"}, "notes_on_the_results": {"notes": ["The undoped crystal's own electrons and holes change the coefficient by 10 μV/K or more up to 10¹⁹ per cm³ at 300 K, up to 10²⁰ at 600 K and up to 10²⁰ at 900 K, and the second set's often at heavier doping and lower temperature too. Those values, of which some even have their sign reversed, hang on the gap, and on giving electrons and holes the same relaxation time. r²SCAN usually makes a gap too narrow. HSE06 gives these bands a gap of 0.23 eV.", "The bands have a gap of 0.02 eV, against an overlap of 0.07 eV without spin–orbit coupling. A narrow gap or an overlap can change much with the method, and these results with it.", "Within 0.3 eV of their bottom, the conduction bands have minima at a point near k = (0.17, 0, 0) (one valley). Here k is in the reciprocal axes of the conventional cell. Valleys with a barrier of under 15 meV between them count as one.", "If the real crystal has a gap, even HSE06 may leave it too narrow or closed, since the structure was relaxed without one, which can move the bonds that set it.", "The undoped values hang on the gap, and the coefficient above all on the assumption that electrons and holes have the same relaxation time. At 900 K the two sets disagree even in its sign, so the bands alone don't settle it.", "The highest power factor is sought among the dopings of 10¹⁷ to 10²¹ per cm³ that give the coefficient the carriers' own sign, and leave the Fermi level within 0.5 eV of the gap. At 600 and 900 K it is still rising at one of those limits. At 300, 600 and 900 K its coefficient is under 100 μV/K in size, so the carriers' own conduction of heat would leave a poor thermoelectric.", "The remaining notes are on the crystal's structure and ground state.", "The crystal lies 17 meV per atom above another structure of this formula, one from the Materials Project in space group P-3m1.", "The ground state's bands, in r²SCAN, touch or overlap only slightly, and that functional can close a real gap."]}, "run_times": {"this_property": ["r²SCAN+SOC single point with band energies, 4 runs (12 atoms, 6×6×6 k-mesh): from 7 s (bands at 16 k-points) to 13 s (bands at 48 k-points) on 16 vCPUs (AMD EPYC), summing to 37 s.", "BoltzTraP2, band interpolation and Boltzmann transport (12 atoms, 9 bands, 65 irreducible k-points): 6 s on 4 vCPUs (AMD EPYC).", "BoltzTraP2, band interpolation and search for valleys (12 atoms, 9 bands, 65 irreducible k-points): 5 s on 4 vCPUs (AMD EPYC).", "Together these used 11 vCPU-minutes."]}}